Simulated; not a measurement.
{"formula": "ScCu", "space_group": "Pm-3m", "property": "orbital make-up of the electronic states", "method": {"name": "r²SCAN, with Löwdin's projections of the states", "program": "our DFT code", "known_error": "In our tests on 61 crystals, our DFT code and VASP agreed within 0.05 eV on a centre and 1 point on a share nine times in ten, but another choice of orbitals often changes a share by 10 to 60% of itself, and typically moves a centre by 0.1 eV, or by 0.3 for an early metal's d and 0.7 for a metal's p."}, "notes": ["Our DFT code projects the states on free atoms' orbitals, made orthogonal by Löwdin's method, and our own script averages over energy, so counts and shares are approximate.", "A shell's centre is the mean energy of the middle 80% of its filled states, over all its element's atoms, and its marks are the means around their 10% and 90% points. Its count includes its share of the bonds, so a formally empty shell has one too.", "Energies are from the Fermi level, and states are counted down to −12 eV, or −17 for Sc 3d. A shell may have gaps between its marks, so its centre is a mean and needn't be a level. Weight in a distant band can pull a mark far out, and the centre too.", "Densities of states are of both spins, and are converged to about 5%, except beside narrow peaks and in dips. Those at the Fermi level are averaged over about 0.1 eV, so beside a steep edge they take in its tail.", "The rest of the states lies in shells that aren't named, such as most elements' outer s, or in no orbital, as between the atoms. Most metals' empty p shells aren't projected on, so their neighbours' counts and shares take in part of that weight.", "The d shell of Sc is wide enough to take in part of the neighbours' states, so its weight in the filled states and at the Fermi level can be too high."], "caution": "The crystal's structure or ground state is in some doubt; see the notes after the results.", "structure": {"cell": {"a": 3.236}, "sites": [["Sc", "1a", 0, 0, 0], ["Cu", "1b", 0.5, 0.5, 0.5]], "relaxed_in": "r²SCAN", "starting_structure": "a measured one from the Crystallography Open Database"}, "values": {"filled_shells": {"Sc 3d": {"electrons_per_atom": 2.0, "centre_eV": -1.91, "lower_mark_eV": -4.1, "upper_mark_eV": -0.3}, "Cu 3d": {"electrons_per_atom": 9.7, "centre_eV": -3.38, "lower_mark_eV": -3.9, "upper_mark_eV": -2.8}}, "states_at_the_fermi_level_per_eV_per_atom": 0.62, "mean_states_per_eV_per_atom_in_ranges_from_the_fermi_level": {"−1.5 to 0 eV": 0.59, "−0.3 to 0 eV": 0.61, "0 to 0.3 eV": 0.66, "0 to 1.5 eV": 0.87}, "shares_at_the_fermi_level_percent": {"Sc 3d": 61, "Cu 3d": 8, "the rest": 31}, "states_at_the_fermi_level_per_eV_per_atom_of_its_element": {"Sc 3d": 0.76, "Cu 3d": 0.1}}, "ground_state": {"method": "r²SCAN", "program": "our DFT code", "energy_above_hull_meV_per_atom": 0, "magnetic_order": "none"}, "notes_on_the_results": {"notes": ["Within 1.5 eV of the Fermi level the density of states, per eV and atom and averaged over about 0.1 eV, is highest (2.16) at +0.70 eV. It stays above half of that from +0.53 to +0.83 eV. Within 1.5 eV of the Fermi level it is lowest (0.10) at +1.05 eV.", "The remaining notes are on the crystal's structure and ground state.", "Learned potentials relaxed some other structures of this formula and put them higher, and DFT didn't calculate them, so one may still be lower."]}, "run_times": {"this_property": ["Our DFT code, r²SCAN single point with density of states (2 atoms, 11×11×11 k-mesh, 20×20×20 k-mesh for the density of states): 7 s on 4 vCPUs (AMD EPYC)."]}}